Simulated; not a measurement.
{"material": "Si₀.₃₇₅Ge₀.₆₂₅/Si on Si₀.₇₅Ge₀.₂₅(001)", "family": "junctions of silicon, germanium and tin", "design": {"substrate": "Si0.75Ge0.25", "face": "001", "first": "Si0.375Ge0.625", "second": "Si"}, "junction": "Si₀.₃₇₅Ge₀.₆₂₅/Si on Si₀.₇₅Ge₀.₂₅(001)", "substrate": "Si0.75Ge0.25", "face": "001", "method": "VASP. Each layer is strained to the substrate's lattice and relaxed in r²SCAN+rVV10. Its band edges are HSE06's, plus the shift that spin–orbit coupling gives the valence edge in r²SCAN. A superlattice of the two, relaxed in r²SCAN, lines them up. An alloy's conduction edge is the centre of its lowest unfolded valley. Its valence edge comes from the centre of its cell's three top levels, split again by the standard three-band formula, with its parents' calculated splitting under this strain and the cell's own strength of spin–orbit coupling.", "check_against_measurements": {"summary": "Against 19 measured junctions on (001), the barrier for holes missed by 0.10 eV on average, which passed narrowly. Most were measured by only one laboratory each, 17 have pure silicon as one side, and only three differ in tin, by up to 10%. The four barriers for electrons all join silicon to alloys with at most 35% germanium, so those in germanium-rich or tin alloys are unchecked, as are junctions of germanium with its tin alloys, the (110) face and the gaps.", "properties": {"barrier for holes": {"bar": "met", "least_change_taken_as_resolved": "0.2 eV"}, "barrier for electrons": {"bar": "missed, with only four measured junctions against the six needed, though those were 0.05 eV off on average", "least_change_taken_as_resolved": "0.2 eV"}}}, "limits": "The atoms are at rest and the interfaces abrupt. Each layer is taken as coherent and uniform, whether or not it could be grown so. This method's gaps are mostly too small, by up to about 0.3 eV in cubic III–V compounds, 0.5 in cubic II–VI ones and 0.9 in ZnO, so it can close a narrow gap that is really open. Against the centre of the top levels in cells of 256 atoms, in r²SCAN without spin–orbit coupling, an alloy's valence edge was mostly within 0.04 eV, but up to 0.12 too low in alloys of very unlike anions, whose highest, partly localised level lay up to 0.18 above it. The small cell also mixes the valleys, so the conduction edge can lie 0.3 eV above the cell's lowest level, and is then uncertain by about 0.1.", "definition": "A barrier is the step in energy that a carrier meets in passing from the first layer into the second, as the mean of the superlattice's two interfaces. For electrons it is the second layer's conduction edge less the first's, and for holes the first layer's valence edge less the second's.", "barriers_eV": {"HSE06": {"electrons": -0.384, "holes": 0.465}, "HSE06 with spin–orbit coupling": {"electrons": -0.384, "holes": 0.531}}, "alignment_as_calculated": "of type II, with electrons in the second layer and holes in the first, whose edges lie 0.43 eV apart", "first_layer": {"material": "Si0.375Ge0.625", "cell": "one special quasirandom structure of 32 atoms", "unstrained_a_by_Vegards_law_A": 5.568, "mean_strain_in_plane_percent": -1.47, "strain_along_growth_axis_percent": 0.82, "mean_tensile_stress_in_plane_GPa": -2.2, "mean_bond_lengths_A": {"Ge–Ge": 2.424, "Si–Ge": 2.383, "Si–Si": 2.351}, "band_gap_eV": {"HSE06": 0.883, "HSE06 with spin–orbit coupling": 0.814}, "HSE06_valleys_above_conduction_edge_eV": {"Δ": [0.0, 0.0, 0.18], "X": [0.13, 0.12, 0.27], "L": [0.41, 0.38, 0.41, 0.42], "Γ": [1.35]}, "splitting_of_top_two_valence_bands_from_its_parents_under_this_strain_eV": 0.09, "small_cells_own_highest_level_above_the_valence_edge_eV": -0.001, "structure_before_relaxing": {"cell_A": [[7.758, 0.0, 0.0], [0.0, 7.758, 0.0], [0.0, 0.0, 11.292]], "symbols": ["Si", "Ge", "Ge", "Ge", "Ge", "Ge", "Si", "Ge", "Si", "Ge", "Si", "Ge", "Ge", "Ge", "Ge", "Ge", "Si", "Si", "Si", "Ge", "Ge", "Ge", "Ge", "Si", "Si", "Ge", "Ge", "Si", "Ge", "Si", "Ge", "Si"], "positions_A": [[0.0, 0.0, 0.706], [1.94, 0.0, 2.117], [1.94, 1.94, 3.529], [0.0, 1.94, 4.94], [0.0, 0.0, 6.352], [1.94, 0.0, 7.764], [1.94, 1.94, 9.175], [0.0, 1.94, 10.587], [0.0, 3.879, 0.706], [1.94, 3.879, 2.117], [1.94, 5.819, 3.529], [0.0, 5.819, 4.94], [0.0, 3.879, 6.352], [1.94, 3.879, 7.764], [1.94, 5.819, 9.175], [0.0, 5.819, 10.587], [3.879, 0.0, 0.706], [5.819, 0.0, 2.117], [5.819, 1.94, 3.529], [3.879, 1.94, 4.94], [3.879, 0.0, 6.352], [5.819, 0.0, 7.764], [5.819, 1.94, 9.175], [3.879, 1.94, 10.587], [3.879, 3.879, 0.706], [5.819, 3.879, 2.117], [5.819, 5.819, 3.529], [3.879, 5.819, 4.94], [3.879, 3.879, 6.352], [5.819, 3.879, 7.764], [5.819, 5.819, 9.175], [3.879, 5.819, 10.587]]}, "structure_after_relaxing": {"cell_A": [[7.758, 0.0, 0.0], [0.0, 7.758, 0.0], [0.0, 0.0, 11.227]], "symbols": ["Si", "Ge", "Ge", "Ge", "Ge", "Ge", "Si", "Ge", "Si", "Ge", "Si", "Ge", "Ge", "Ge", "Ge", "Ge", "Si", "Si", "Si", "Ge", "Ge", "Ge", "Ge", "Si", "Si", "Ge", "Ge", "Si", "Ge", "Si", "Ge", "Si"], "positions_A": [[-0.025, 0.002, 0.729], [1.95, -0.031, 2.078], [1.943, 1.944, 3.484], [-0.035, 1.941, 4.878], [0.005, 0.003, 6.32], [1.952, 0.028, 7.754], [1.969, 1.937, 9.169], [0.022, 1.939, 10.553], [0.003, 3.879, 0.713], [1.951, 3.911, 2.075], [1.968, 5.814, 3.505], [0.023, 5.816, 4.884], [-0.026, 3.876, 6.339], [1.951, 3.853, 7.754], [1.966, 5.823, 9.174], [-0.012, 5.82, 10.576], [3.904, 0.004, 0.683], [5.808, 0.023, 2.073], [5.814, 1.915, 3.456], [3.913, 1.941, 4.877], [3.874, -0.024, 6.285], [5.807, -0.008, 7.73], [5.788, 1.966, 9.139], [3.859, 1.94, 10.552], [3.877, 3.876, 0.666], [5.808, 3.853, 2.071], [5.79, 5.843, 3.479], [3.858, 5.816, 4.883], [3.905, 3.902, 6.305], [5.807, 3.886, 7.73], [5.792, 5.792, 9.145], [3.891, 5.82, 10.574]]}}, "second_layer": {"material": "Si", "cell": "four atoms", "unstrained_a_by_Vegards_law_A": 5.432, "mean_strain_in_plane_percent": 0.99, "strain_along_growth_axis_percent": -0.77, "mean_tensile_stress_in_plane_GPa": 1.8, "mean_bond_lengths_A": {"Si–Si": 2.362}, "band_gap_eV": {"HSE06": 0.964, "HSE06 with spin–orbit coupling": 0.961}, "HSE06_valleys_above_conduction_edge_eV": {"Δ": [0.16, 0.16, 0.0], "X": [0.31, 0.31, 0.16], "L": [1.12, 1.12, 1.12, 1.12], "Γ": [2.22]}, "r2SCAN_splitting_of_top_two_valence_bands_eV": 0.117, "structure_before_relaxing": {"cell_A": [[3.879, 0.0, 0.0], [0.0, 3.879, 0.0], [0.0, 0.0, 5.382]], "symbols": ["Si", "Si", "Si", "Si"], "positions_A": [[0.0, 0.0, 0.673], [1.94, 0.0, 2.018], [1.94, 1.94, 3.364], [0.0, 1.94, 4.709]]}, "structure_after_relaxing": {"cell_A": [[3.879, 0.0, 0.0], [0.0, 3.879, 0.0], [0.0, 0.0, 5.39]], "symbols": ["Si", "Si", "Si", "Si"], "positions_A": [[-0.0, 0.0, 0.674], [1.94, -0.0, 2.021], [1.94, 1.94, 3.369], [0.0, 1.94, 4.716]]}}, "superlattice_before_relaxing": {"cell_A": [[7.758, 0.0, 0.0], [0.0, 7.758, 0.0], [0.0, 0.0, 33.011]], "symbols": ["Si", "Ge", "Ge", "Ge", "Ge", "Ge", "Si", "Ge", "Si", "Ge", "Si", "Ge", "Ge", "Ge", "Ge", "Ge", "Si", "Si", "Si", "Ge", "Ge", "Ge", "Ge", "Si", "Si", "Ge", "Ge", "Si", "Ge", "Si", "Ge", "Si", "Si", "Ge", "Ge", "Ge", "Si", "Ge", "Si", "Ge", "Si", "Si", "Si", "Ge", "Si", "Ge", "Ge", "Si", "Si", "Si", "Si", "Si", "Si", "Si", "Si", "Si", "Si", "Si", "Si", "Si", "Si", "Si", "Si", "Si", "Si", "Si", "Si", "Si", "Si", "Si", "Si", "Si", "Si", "Si", "Si", "Si", "Si", "Si", "Si", "Si", "Si", "Si", "Si", "Si", "Si", "Si", "Si", "Si", "Si", "Si", "Si", "Si", "Si", "Si", "Si", "Si"], "positions_A": [[7.734, 0.002, 0.729], [1.95, 7.728, 2.078], [1.943, 1.944, 3.484], [7.723, 1.941, 4.878], [0.005, 0.003, 6.32], [1.952, 0.028, 7.754], [1.969, 1.937, 9.169], [0.022, 1.939, 10.553], [0.003, 3.879, 0.713], [1.951, 3.911, 2.075], [1.968, 5.814, 3.505], [0.023, 5.816, 4.884], [7.733, 3.876, 6.339], [1.951, 3.853, 7.754], [1.966, 5.823, 9.174], [7.746, 5.82, 10.576], [3.904, 0.004, 0.683], [5.808, 0.023, 2.073], [5.814, 1.915, 3.456], [3.913, 1.941, 4.877], [3.874, 7.735, 6.285], [5.807, 7.751, 7.73], [5.788, 1.966, 9.139], [3.859, 1.94, 10.552], [3.877, 3.876, 0.666], [5.808, 3.853, 2.071], [5.79, 5.843, 3.479], [3.858, 5.816, 4.883], [3.905, 3.902, 6.305], [5.807, 3.886, 7.73], [5.792, 5.792, 9.145], [3.891, 5.82, 10.574], [7.734, 0.002, 11.956], [1.95, 7.728, 13.305], [1.943, 1.944, 14.711], [7.723, 1.941, 16.105], [0.003, 3.879, 11.94], [1.951, 3.911, 13.303], [1.968, 5.814, 14.732], [0.023, 5.816, 16.111], [3.904, 0.004, 11.91], [5.808, 0.023, 13.3], [5.814, 1.915, 14.684], [3.913, 1.941, 16.104], [3.877, 3.876, 11.893], [5.808, 3.853, 13.298], [5.79, 5.843, 14.706], [3.858, 5.816, 16.11], [0.0, 0.0, 17.514], [1.94, 0.0, 18.862], [1.94, 1.94, 20.21], [0.0, 1.94, 21.557], [0.0, 0.0, 22.905], [1.94, 0.0, 24.252], [1.94, 1.94, 25.6], [0.0, 1.94, 26.947], [0.0, 0.0, 28.295], [1.94, 0.0, 29.642], [1.94, 1.94, 30.99], [0.0, 1.94, 32.337], [0.0, 3.879, 17.514], [1.94, 3.879, 18.862], [1.94, 5.819, 20.21], [0.0, 5.819, 21.557], [0.0, 3.879, 22.905], [1.94, 3.879, 24.252], [1.94, 5.819, 25.6], [0.0, 5.819, 26.947], [0.0, 3.879, 28.295], [1.94, 3.879, 29.642], [1.94, 5.819, 30.99], [0.0, 5.819, 32.337], [3.879, 0.0, 17.514], [5.819, 0.0, 18.862], [5.819, 1.94, 20.21], [3.879, 1.94, 21.557], [3.879, 0.0, 22.905], [5.819, 0.0, 24.252], [5.819, 1.94, 25.6], [3.879, 1.94, 26.947], [3.879, 0.0, 28.295], [5.819, 0.0, 29.642], [5.819, 1.94, 30.99], [3.879, 1.94, 32.337], [3.879, 3.879, 17.514], [5.819, 3.879, 18.862], [5.819, 5.819, 20.21], [3.879, 5.819, 21.557], [3.879, 3.879, 22.905], [5.819, 3.879, 24.252], [5.819, 5.819, 25.6], [3.879, 5.819, 26.947], [3.879, 3.879, 28.295], [5.819, 3.879, 29.642], [5.819, 5.819, 30.99], [3.879, 5.819, 32.337]]}, "superlattice_after_relaxing": {"cell_A": [[7.758, 0.0, 0.0], [0.0, 7.758, 0.0], [0.0, 0.0, 33.011]], "symbols": ["Si", "Ge", "Ge", "Ge", "Ge", "Ge", "Si", "Ge", "Si", "Ge", "Si", "Ge", "Ge", "Ge", "Ge", "Ge", "Si", "Si", "Si", "Ge", "Ge", "Ge", "Ge", "Si", "Si", "Ge", "Ge", "Si", "Ge", "Si", "Ge", "Si", "Si", "Ge", "Ge", "Ge", "Si", "Ge", "Si", "Ge", "Si", "Si", "Si", "Ge", "Si", "Ge", "Ge", "Si", "Si", "Si", "Si", "Si", "Si", "Si", "Si", "Si", "Si", "Si", "Si", "Si", "Si", "Si", "Si", "Si", "Si", "Si", "Si", "Si", "Si", "Si", "Si", "Si", "Si", "Si", "Si", "Si", "Si", "Si", "Si", "Si", "Si", "Si", "Si", "Si", "Si", "Si", "Si", "Si", "Si", "Si", "Si", "Si", "Si", "Si", "Si", "Si"], "positions_A": [[7.736, -0.006, 0.691], [1.943, 7.727, 2.063], [1.939, 1.946, 3.467], [7.722, 1.941, 4.869], [0.005, 0.004, 6.317], [1.953, 0.028, 7.753], [1.969, 1.937, 9.171], [0.022, 1.94, 10.559], [-0.0, 3.887, 0.664], [1.943, 3.912, 2.05], [1.965, 5.812, 3.491], [0.024, 5.816, 4.88], [7.732, 3.875, 6.336], [1.952, 3.852, 7.753], [1.966, 5.823, 9.178], [7.745, 5.819, 10.584], [3.903, -0.0, 0.683], [5.817, 0.017, 2.056], [5.818, 1.916, 3.437], [3.914, 1.941, 4.861], [3.873, 7.735, 6.276], [5.805, 7.75, 7.727], [5.787, 1.967, 9.14], [3.859, 1.941, 10.557], [3.881, 3.881, 0.656], [5.817, 3.86, 2.052], [5.793, 5.844, 3.471], [3.857, 5.816, 4.871], [3.904, 3.902, 6.297], [5.805, 3.887, 7.728], [5.791, 5.791, 9.147], [3.892, 5.819, 10.58], [7.732, 0.003, 11.965], [1.952, 7.727, 13.312], [1.945, 1.937, 14.727], [7.726, 1.934, 16.129], [0.003, 3.878, 11.952], [1.953, 3.911, 13.321], [1.971, 5.822, 14.748], [0.02, 5.823, 16.126], [3.905, 0.005, 11.916], [5.806, 0.026, 13.313], [5.811, 1.914, 14.706], [3.91, 1.934, 16.139], [3.876, 3.875, 11.903], [5.806, 3.851, 13.312], [5.786, 5.845, 14.719], [3.861, 5.823, 16.136], [-0.002, -0.002, 17.526], [1.942, 0.001, 18.857], [1.942, 1.941, 20.204], [-0.001, 1.94, 21.549], [0.001, 0.001, 22.902], [1.94, 0.001, 24.251], [1.94, 1.94, 25.6], [0.001, 1.94, 26.948], [0.001, 0.001, 28.295], [1.939, -0.001, 29.644], [1.937, 1.934, 30.997], [0.002, 1.935, 32.352], [-0.007, 3.88, 17.516], [1.942, 3.877, 18.847], [1.939, 5.816, 20.202], [0.002, 5.818, 21.556], [0.0, 3.877, 22.903], [1.94, 3.878, 24.252], [1.94, 5.819, 25.6], [0.001, 5.818, 26.949], [0.002, 3.879, 28.299], [1.939, 3.88, 29.654], [1.939, 5.825, 31.002], [-0.009, 5.825, 32.34], [3.88, -0.025, 17.512], [5.815, -0.011, 18.86], [5.816, 1.939, 20.199], [3.88, 1.94, 21.554], [3.879, 0.0, 22.903], [5.819, -0.0, 24.251], [5.819, 1.94, 25.6], [3.879, 1.94, 26.949], [3.88, 0.001, 28.297], [5.82, 0.003, 29.643], [5.823, 1.939, 30.998], [3.878, 1.935, 32.341], [3.885, 3.903, 17.502], [5.815, 3.889, 18.858], [5.819, 5.818, 20.216], [3.877, 5.818, 21.556], [3.879, 3.878, 22.904], [5.819, 3.879, 24.251], [5.819, 5.818, 25.6], [3.879, 5.818, 26.95], [3.878, 3.879, 28.3], [5.82, 3.877, 29.645], [5.821, 5.82, 30.985], [3.89, 5.825, 32.337]]}, "run_times": ["r²SCAN+rVV10 relaxation of a strained layer in VASP, 2 runs (4 to 32 atoms): 111 to 1,881 s each on 16 vCPUs (AMD EPYC).", "r²SCAN and HSE06 levels of a strained layer in VASP, 2 runs (4 to 32 atoms): 34 to 1,753 s each on 16 vCPUs (AMD EPYC, Intel Xeon).", "r²SCAN levels of a strained layer, without and with spin–orbit coupling, in VASP, 2 runs (4 to 32 atoms): 35 to 720 s each on 16 vCPUs (AMD EPYC, Intel Xeon).", "r²SCAN relaxation of the superlattice in VASP (96 atoms): 408 s on 60 vCPUs (AMD EPYC)."]}